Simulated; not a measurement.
{"formula": "Sr3BiN", "space_group": "Pm-3m", "property": "point defect", "of": {"defect": "C on N's site"}, "method": {"name": "r²SCAN+rVV10 supercell at one k-point, searched from several starting structures in PBEsol, corrected for its size, and set against HSE06's band edges", "program": "VASP 6.6.1, with our DFT code for the band edges and the permittivity, and pydefect 0.10.1 for the correction", "known_error": "Twenty-four acceptors' levels were 0.26 eV from measured ones on average, and mostly too deep; formation energies were 0.5 eV off for Schottky and Frenkel pairs, nearly all in halides, and a like calculation of neutral oxygen vacancies was 0.8 eV off."}, "notes": ["Charges from +3 to −1 were calculated, in a supercell of 50 atoms whose images lie 11.6 Å apart. There, at one mean-value k-point, away from Γ, VASP relaxed 15 defect structures with PBEsol, and then, with r²SCAN+rVV10, the best at each charge that the defect held. A relaxation stops, often at its first step in the second functional, once it is predicted to gain under 4 meV more in the first or 8 meV in the second, and that gain is counted. One that runs out of steps may have up to 50 meV left. The size correction (after Kumagai and Oba) uses a static permittivity of 28.", "Each charge's spin was chosen at a k-point that splits degenerate levels, and in PBEsol unless another came close there, so a higher one may be the true one. Only the nearest neighbours are listed, so longer bonds may be left out.", "The remaining notes are on the crystal's structure and ground state.", "The ground state's two gaps alone don't show whether spin–orbit coupling has inverted the bands.", "Without spin–orbit coupling, the gap in r²SCAN+rVV10 of a compound of Pb, Bi or Po can be far wider than the real one, as it is in PbTe and Bi₂Te₃.", "With spin–orbit coupling a gap in r²SCAN+rVV10 is usually too narrow, unless the bands are inverted, so it needn't be nearer the real one than the gap without."], "caution": "Some of these results are doubtful; see the notes after them.", "values": {"stable_charges": null, "transition_levels": null, "formation_energy_with_fermi_level_at_valence_band_top_eV": null, "formation_energy_with_fermi_level_in_mid_gap_eV": null}, "structure": {"cell": {"a": 5.199}, "sites": [["Sr", "3c", 0, 0.5, 0.5], ["Bi", "1a", 0, 0, 0], ["N", "1b", 0.5, 0.5, 0.5]], "relaxed_in": "r²SCAN+rVV10", "starting_structure": "a calculated one from the Materials Project"}, "ground_state": {"method": "r²SCAN+rVV10", "program": "our DFT code", "energy_above_hull_meV_per_atom": 0, "magnetic_order": "none"}, "notes_on_the_results": {"notes": ["The band edges are HSE06's, by our DFT code, 0.9 eV apart. Aligned by the mean electrostatic potential, HSE06's valence-band top lies 0.35 eV below r²SCAN+rVV10's, and its conduction-band bottom 0.08 eV above r²SCAN+rVV10's, whose gap is 0.49 eV with the supercell's settings. These values leave out spin–orbit coupling, which narrows the ground state's gap by 0.21 eV. Unless it is said below, a deep level stays put while those edges move, so its depth changes by that edge's shift.", "The defect's levels aren't settled, since at a charge of +3 the whole cell rearranged.", "The study goes on without counting those runs of the defect, so none of the numbers below is settled. As the Fermi level rises through the gap, the defect's charge goes from +1 to 0, then −1. (+1/0) lies 0.30 eV above the valence-band top and 0.62 eV below the conduction-band bottom. (0/−1) lies 0.90 eV above the valence-band top and 0.02 eV below the conduction-band bottom.", "At a charge of −1, it has 6 Sr at 2.61 Å, where N had 6 Sr at 2.60 Å. At a charge of 0, with one unpaired electron and 66% of the atoms' spin on one C, it has 6 Sr at 2.60 to 2.70 Å, where N had 6 Sr at 2.60 Å. At a charge of +1, with two unpaired electrons and 60% of the atoms' spin on one C, it has 6 Sr at 2.68 to 2.71 Å, where N had 6 Sr at 2.60 Å.", "Formation energy, not settled: 1.52 eV with the Fermi level in mid-gap (1.22 eV at the valence-band top and 1.50 eV at the conduction-band bottom), under the conditions of growth that favour the defect most, with chemical potentials, counted from the elements at 0 K, of −0.32 eV for C and −2.63 eV for N, in equilibrium with elemental Sr, solid Sr₅Bi₃ from the Materials Project and solid Sr₂C₃ from our own calculations.", "At a charge of +3 and +1 at least one starting structure didn't settle, or rearranged the whole cell, and is left out.", "These further numbers aren't settled. Another state at a charge of +3 isn't counted, since the whole cell rearranged. If it is counted, then by r²SCAN+rVV10's own states, at +3, +1, 0 and −1, (+3/0) lies 0.32 eV above the valence-band top.", "The remaining notes are on the crystal's structure and ground state.", "Learned potentials relaxed some other structures of this formula and put them higher, and DFT didn't calculate them, so one may still be lower."]}, "run_times": {"this_property": ["Our DFT code, r²SCAN single point, 2 runs (5 atoms): 5 s (54 k-points) and 6 s (256 k-points) on 4 vCPUs (AMD EPYC).", "Our DFT code, r²SCAN single point with band energies, 3 runs (5 atoms): from 5 s (256 k-points, bands at 2 k-points) to 10 s (256 k-points, bands at 44 k-points) on 4 vCPUs (AMD EPYC), summing to 21 s.", "Our DFT code, HSE06 single point (5 atoms, 108 k-points): 14 s on 16 vCPUs (AMD EPYC).", "Our DFT code, r²SCAN DFPT Γ-point phonons, permittivity and Born charges with their ground state (5 atoms, 256 k-points, 2,048-point k-mesh for the density and further k-points of its own for the field's response): 26 s on 16 vCPUs (AMD EPYC).", "pydefect, finite-size charge corrections, 18 runs: 2 to 3 s each on 4 vCPUs (AMD EPYC), summing to 42 s.", "Its runs, timed or not, include those on the perfect crystal, and any on an element, but not those behind its hull of competing phases."]}}